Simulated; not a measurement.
{"formula": "AgP3O8", "space_group": "C2/m", "property": "electronic permittivity and Born charges", "method": {"name": "HSE06 perturbation theory, with the ions held, on the structure from r²SCAN", "program": "dft", "known_error": "In our tests of HSE06 on 19 crystals without moments, the electronic permittivity was typically 2% from the measured one, and at worst 35% too low."}, "notes": ["The indices and the reflectance, at normal incidence, hold well below the gap and above the vibrations, and the polarisability is by Clausius and Mossotti's relation. A single permittivity is a mean over directions, and the single index and the reflectance follow from the mean electronic permittivity. The principal indices are listed lowest first, and the birefringence is their spread.", "Tensors have x along a and y in the plane of a and b, and a Born tensor is that of the atom at its site's listed position, with a row for each direction of the field. An element's sites are numbered in the structure's order.", "The structure's stability wasn't tested in HSE06.", "The remaining notes are on the crystal's structure and ground state.", "r²SCAN puts Cu's and Ag's filled d levels too high, so such a compound's gap is typically 0.8 to 1.5 eV too narrow, and can close."], "values": {"electronic_permittivity": 2.75, "refractive_index": 1.66, "principal_refractive_indices": [1.63, 1.648, 1.693], "birefringence": 0.062, "reflectance_below_the_gap": 0.061, "electronic_polarisability_Å3_per_formula_unit": 12.5, "electronic_permittivity_tensor": [[2.78, 0, -0.1], [0, 2.72, 0], [-0.1, 0, 2.75]], "born_charges_e": [{"site": "Ag", "mean": 1.31, "tensor": [[1.46, 0, -0.15], [0, 0.94, 0], [-0.34, 0, 1.54]]}, {"site": "P1", "mean": 4.95, "tensor": [[5.18, 0, -0.89], [0, 5.43, 0], [0.65, 0, 4.23]]}, {"site": "P2", "mean": 3.77, "tensor": [[3.76, 0, 0.16], [0, 3.96, 0], [-0.4, 0, 3.58]]}, {"site": "O1", "mean": -1.78, "tensor": [[-2.65, 0, -0.84], [0, -1.14, 0], [-0.69, 0, -1.54]]}, {"site": "O2", "mean": -1.44, "tensor": [[-1.39, 0, 0.43], [0, -1.05, 0], [0.43, 0, -1.88]]}, {"site": "O3", "mean": -1.84, "tensor": [[-1.52, -0.79, 0.38], [-0.8, -2.48, 0.59], [0.25, 0.6, -1.52]]}]}, "structure": {"cell": {"a": 7.595, "b": 4.857, "c": 7.734, "beta": 86.93}, "sites": [["Ag", "2a", 0, 0, 0], ["P", "2c", 0, 0, 0.5], ["P", "4i", 0.3412, 0, 0.689], ["O", "4i", 0.2129, 0, 0.5398], ["O", "4i", 0.2663, 0, 0.8689], ["O", "8j", 0.0369, 0.2436, 0.3437]], "relaxed_in": "r²SCAN", "starting_structure": "a calculated one from the Open Quantum Materials Database"}, "ground_state": {"method": "r²SCAN", "program": "dft", "energy_above_hull_meV_per_atom": 42, "magnetic_order": "none"}, "run_times": {"this_property": ["HSE06 single point (12 atoms, 18 k-points): 10 s on 16 vCPUs (Intel Xeon).", "HSE06 DFPT permittivity and Born charges with their ground state (12 atoms, 18 k-points, further k-points of its own for the field's response): 54 s on 16 vCPUs (Intel Xeon).", "Together these used 17 vCPU-minutes."]}}